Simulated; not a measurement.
{"formula": "Y8CuAg2", "space_group": "C2/m", "property": "magnetic moments under pressure", "method": {"name": "r²SCAN, from cells of slightly less and more volume with the shape and atoms relaxed, at 0 K", "program": "dft", "known_error": "In our tests of r²SCAN on three strongly magnetic metals, the net moment's fall with pressure was within 12% of the measured one in two of them, but three times too small in YFe₂, and in 29 crystals whose d ln m/d ln V was 1 or more, another meta-GGA found no magnetic order in half, and typically differed by a factor of two in the rest."}, "caution": "The crystal's structure or ground state is in some doubt; see the notes after the results.", "values": {"log_moment_slope_with_log_volume": 1.54, "hydrostatic_bulk_modulus_GPa": 51.5}, "structure": {"cell": {"a": 17.71, "b": 5.217, "c": 6.832, "beta": 106.61}, "sites": [["Y", "4i", 0.09, 0, 0.4439], ["Y", "4i", 0.163, 0, 0.9739], ["Y", "4i", 0.2999, 0, 0.6834], ["Y", "4i", 0.4703, 0, 0.2128], ["Cu", "2a", 0, 0, 0], ["Ag", "4i", 0.315, 0, 0.2754]], "relaxed_in": "r²SCAN", "starting_structure": "a calculated one from the Alexandria database"}, "ground_state": {"method": "r²SCAN", "program": "dft", "energy_above_hull_meV_per_atom": 44, "magnetic_order": "ferromagnetic"}, "notes_on_the_results": {"notes": ["With 2% less and more volume (steps of 0.02 in ln V), and the shape and atoms relaxed, in the same magnetic order, the pressure changes by +1.07 and −0.99 GPa, which is a bulk modulus of 51.5 GPa. Each 1% of volume changes a by 0.35%, b by 0.31% and c by 0.30%, and the angles too.", "The integral of the spin density's size, which is 0.11 μB per atom, changes by −2.91% when squeezed and by +3.25% when stretched, so d ln m/d ln V is 1.54. The net moment changes by −0.023 and +0.031 μB per formula unit.", "The remaining notes are on the crystal's structure and ground state.", "DFT often gives a metal weak moments that the real one lacks, so this one's may not be real."]}, "run_times": {"this_property": ["r²SCAN relaxation in a fixed cell, 7 runs (11 atoms, 320 k-points, spin-polarised): from 66 s (2 steps) to 3.2 min (4 steps) on 16 vCPUs (Intel Xeon), summing to 15 min."]}}